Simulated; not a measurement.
{"formula": "ZnScRhO4", "space_group": "Imma", "property": "surface energy and band edges", "of": {"face": "(0 1 1)", "termination": "half a plane of Sc, with Zn at 0.66 Å beneath it as cut"}, "method": {"name": "r²SCAN on a slab, with HSE06 for the band edges that are marked so", "program": "dft", "known_error": "In our tests on ten faces, ionisation energies were on average 0.4 eV off in HSE06 and 0.8 in r²SCAN, and up to 1.1 and 1.7 too low (MgO), and seven faces' affinities 0.3 and 0.4 eV off on average, and up to 0.9 and 1.2; the surface energy is untested."}, "notes": ["The band edges are the crystal's own, and leave out the face's states in the gap.", "The cut leaves half of one plane on each side, and a face that ends in a whole plane can have very different values.", "The cut breaks 9.4 Sc–O (2.09 to 2.12 Å) and 6.3 Zn–O (2.02 Å) bonds per nm², for the two new faces together.", "The slab is bare and stoichiometric. A learned potential (PET-OMat) chose its cut and starting positions, from which r²SCAN relaxed it, with its middle held. A reconstruction may have been missed.", "The remaining notes are on the crystal's structure and ground state.", "The gap of an oxide of Zn, Cd, In or tetravalent Sn in r²SCAN is often half the real one."], "structure": {"cell": {"a": 6.128, "b": 6.156, "c": 8.406}, "sites": [["Zn", "4e", 0, 0.25, 0.6168], ["Sc", "4a", 0, 0, 0], ["Rh", "4c", 0.25, 0.25, 0.25], ["O", "8h", 0, 0.0238, 0.2514], ["O", "8i", 0.2301, 0.25, 0.0042]], "relaxed_in": "r²SCAN", "starting_structure": "a calculated one from the Alexandria database", "slab": {"atoms": 140, "thickness_A": 24.8, "surface_cell": {"a": 6.04, "b": 10.57, "gamma": 90.9}}}, "values": {"surface_energy_J_per_m2": 1.69, "ionisation_energy_eV": 3.22, "electron_affinity_eV": 2.07, "ionisation_energy_hse06_eV": 4.08, "electron_affinity_hse06_eV": 1.44, "gap_at_face_eV": 0.92, "filled_surface_states_above_valence_top_eV": 0.24, "tensile_surface_stress_averaged_over_directions_N_per_m": -1.4, "outer_atoms_move_out_from_slab_middle_A": {"Sc": -0.3}}, "ground_state": {"method": "r²SCAN", "program": "dft", "energy_above_hull_meV_per_atom": 5, "magnetic_order": "none"}, "run_times": {"this_property": ["The learned potential PET-OMat, first guess at the structure, which DFT may not use (14 atoms): 13 s on 4 vCPUs (AMD EPYC).", "The learned potential PET-OMat, screening and relaxations of candidate slabs, 3 runs (at most 128 atoms): from 2.0 min (1 face) to 9.3 min (12 faces) on 16 vCPUs (Intel Xeon), summing to 14 min.", "r²SCAN single point, 19 runs: from 22 s (28 atoms, 105 k-points) to 17 min (140 atoms, 49 k-points, cell with vacuum) on 16 vCPUs (Intel Xeon), summing to 48 min.", "r²SCAN single point, 5 runs: from 15 s (14 atoms, 96 k-points) to 46 s (42 atoms, 9 k-points, cell with vacuum) on 4 vCPUs (Intel Xeon), summing to 2.3 min.", "r²SCAN relaxation in a fixed cell, 6 runs (cell with vacuum): from 29 s (42 atoms, 9 k-points, 7 steps) to 3.2 min (140 atoms, 12 k-points, 5 steps) on 16 vCPUs (Intel Xeon), summing to 10 min.", "r²SCAN single point with band energies, 3 runs (cell with vacuum): from 2.6 min (70 atoms, 25 k-points, bands at 20 k-points) to 5.9 min (140 atoms, 16 k-points, bands at 16 k-points) on 16 vCPUs (Intel Xeon), summing to 12 min.", "r²SCAN single point with band energies, 2 runs (14 atoms, bands at 1 k-point): 8 s (48 k-points) and 13 s (108 k-points) on 4 vCPUs (Intel Xeon).", "HSE06 single point with band energies (14 atoms, 108 k-points, bands at 1 k-point): 16 s on 16 vCPUs (Intel Xeon).", "HSE06 single point, 3 runs (cell with vacuum): from 2.3 min (42 atoms, 9 k-points) to 7.2 min (84 atoms, 6 k-points) on 16 vCPUs (Intel Xeon), summing to 13 min.", "Together these used 26 vCPU-hours.", "These runs were for 6 cuts of its faces together."]}}